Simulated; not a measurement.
{"formula": "La3CrWO6S3", "space_group": "P6_3/m", "property": "Raman spectrum", "method": {"name": "harmonic modes at Γ, from force constants by displacements in r²SCAN, and Raman tensors by perturbation theory in PBEsol, with Placzek's formula for a powder's areas at 532 nm and 300 K, off resonance", "program": "The DFT code, with our own scripts for the modes, their symmetries and their areas", "known_error": "In our tests on 11 magnets with a gap, ten of them with a U, half of 62 measured Raman lines were met within 1.2%, and nine in ten within 3.8%."}, "notes": ["Strongest means of largest area. Widths aren't calculated, and a narrow line may stand taller.", "At third order the DFT code takes a magnet only in a GGA without a U, whose gap is usually far too narrow, and the response may then be several times too large.", "Only a few kinds of bond are examined in naming a mode's motion, so it may also stretch others.", "Scattering by magnons is left out.", "The values leave out spin–orbit coupling.", "The remaining notes are on the crystal's structure and ground state.", "r²SCAN can choose the wrong magnetic order, or give one to a crystal that really has none."], "caution": "Some of these results are doubtful; see the notes after them.", "structure": {"cell": {"a": 9.455, "c": 5.553}, "sites": [["La", "6h", 0.4081, 0.0889, 0.25], ["Cr", "2b", 0, 0, 0], ["W", "2c", "1/3", "2/3", 0.25], ["O", "12i", 0.1631, 0.5284, 0.0265], ["S", "6h", 0.0442, 0.8199, 0.25]], "relaxed_in": "r²SCAN", "starting_structure": "a calculated one from the Materials Project"}, "values": {"lines_allowed_by_symmetry": 20, "strongest_line_cm-1": null, "strongest_line_percent_of_area": null, "strongest_line_efficiency_1e-9_per_cm_per_sr": null, "total_efficiency_1e-9_per_cm_per_sr": null, "lines": [{"frequency_cm-1": 95, "symmetry": "Ag", "area_percent_of_strongest": null, "kinetic_energy_and_motion": "La 93%"}, {"frequency_cm-1": 96, "symmetry": "E2g", "area_percent_of_strongest": null, "kinetic_energy_and_motion": "La 86%"}, {"frequency_cm-1": 113, "symmetry": "E2g", "area_percent_of_strongest": null, "kinetic_energy_and_motion": "La 65%, W 28%"}, {"frequency_cm-1": 117, "symmetry": "E1g", "area_percent_of_strongest": null, "kinetic_energy_and_motion": "La 95%"}, {"frequency_cm-1": 166, "symmetry": "E2g", "area_percent_of_strongest": null, "kinetic_energy_and_motion": "La 46%, W 41%"}, {"frequency_cm-1": 167, "symmetry": "Ag", "area_percent_of_strongest": null, "kinetic_energy_and_motion": "La 77%, S 22%"}, {"frequency_cm-1": 193, "symmetry": "Ag", "area_percent_of_strongest": null, "kinetic_energy_and_motion": "S 69%, La 29%"}, {"frequency_cm-1": 194, "symmetry": "E1g", "area_percent_of_strongest": null, "kinetic_energy_and_motion": "O 97%; turns WO₆ groups"}, {"frequency_cm-1": 241, "symmetry": "E2g", "area_percent_of_strongest": null, "kinetic_energy_and_motion": "S 96%"}, {"frequency_cm-1": 248, "symmetry": "E1g", "area_percent_of_strongest": null, "kinetic_energy_and_motion": "S 97%"}, {"frequency_cm-1": 273, "symmetry": "Ag", "area_percent_of_strongest": null, "kinetic_energy_and_motion": "O 95%; turns WO₆ groups"}, {"frequency_cm-1": 283, "symmetry": "E2g", "area_percent_of_strongest": null, "kinetic_energy_and_motion": "S 96%; stretches Cr–S"}, {"frequency_cm-1": 343, "symmetry": "Ag", "area_percent_of_strongest": null, "kinetic_energy_and_motion": "S 97%; stretches Cr–S"}, {"frequency_cm-1": 349, "symmetry": "E1g", "area_percent_of_strongest": null, "kinetic_energy_and_motion": "O 97%; bends WO₆ groups"}, {"frequency_cm-1": 426, "symmetry": "E2g", "area_percent_of_strongest": null, "kinetic_energy_and_motion": "O 88%; bends WO₆ groups"}, {"frequency_cm-1": 471, "symmetry": "E2g", "area_percent_of_strongest": null, "kinetic_energy_and_motion": "O 98%; bends WO₆ groups"}, {"frequency_cm-1": 543, "symmetry": "E1g", "area_percent_of_strongest": null, "kinetic_energy_and_motion": "O 100%; stretches W–O antisymmetrically"}, {"frequency_cm-1": 546, "symmetry": "Ag", "area_percent_of_strongest": null, "kinetic_energy_and_motion": "O 100%; bends WO₆ groups"}, {"frequency_cm-1": 632, "symmetry": "E2g", "area_percent_of_strongest": null, "kinetic_energy_and_motion": "O 92%; stretches W–O antisymmetrically"}, {"frequency_cm-1": 770, "symmetry": "Ag", "area_percent_of_strongest": null, "kinetic_energy_and_motion": "O 100%; stretches W–O symmetrically"}], "optical_modes_by_where_symmetry_allows_them": {"Raman": "7Ag + 5E1g + 8E2g", "infrared": "6Au + 8E1u", "neither Raman nor infrared": "6Bg + 8Bu + 6E2u"}, "mean_electronic_permittivity_in_PBEsol": null}, "ground_state": {"method": "r²SCAN", "program": "dft", "energy_above_hull_meV_per_atom": 0, "magnetic_order": "antiferromagnetic"}, "notes_on_the_results": {"notes": ["The program's own bound on the numerical error of the Raman tensors, in PBEsol, stayed over a quarter of their largest entry on the meshes that were tried. So the lines' areas, the permittivity and any longitudinal frequency are unsettled, and nothing that rests on them counts as a value.", "By the unsettled areas, the line of largest area, at 770 cm⁻¹ and of symmetry Ag, has an efficiency of 789 × 10⁻⁹ per cm and steradian, and 29% of the area of all the lines. Together, they have 2706 × 10⁻⁹ per cm and steradian.", "In the vibration at 770 cm⁻¹, with the largest move of an atom taken as 0.1 Å, the first-order changes of length include +0.10 Å for W–O (1.93 Å long) and −0.04 to −0.01 Å for La–O (2.44 to 2.74 Å long, and changing most at 2.44).", "The Raman tensors hadn't settled with the k-points and the real-space grids. The DFT code bounds their error by 188% of the largest entry, and a strength goes as their square.", "With a least direct gap of only 1.49 eV in PBEsol, the Raman strengths are rough, and in our test a gap of 1.2 eV gave ZnO the wrong strongest line. They grow fast as a gap narrows, so any error in the gap shows in them, and a laser of 2.33 eV that is near the real gap, or above it, gives other strengths, by resonance.", "A separate calculation of its harmonic spectrum, by frozen waves, found no imaginary mode at its own wavevectors.", "The remaining notes are on the crystal's structure and ground state.", "Without a U, the gap in r²SCAN of a compound with moments on an open d shell can be several times too narrow."]}, "run_times": {"this_property": ["r²SCAN finite-difference Γ-point phonons with their ground state (28 atoms, 45 k-points, spin-polarised): 19 min on 16 vCPUs (AMD EPYC).", "PBEsol single point, 2 runs (28 atoms, 36 k-points, spin-polarised): 25 to 30 s each on 4 vCPUs.", "PBEsol single point (28 atoms, 112 k-points, spin-polarised): 19 s on 16 vCPUs (AMD EPYC).", "PBEsol DFPT Raman tensors and χ⁽²⁾ with their ground state (28 atoms, 36 k-points, 4×4×4 k-mesh for the field's response in a reduced basis, spin-polarised): 69 min on 16 vCPUs (AMD EPYC).", "PBEsol DFPT Raman tensors and χ⁽²⁾ with their ground state, stopped by an error (28 atoms, 96 k-points, spin-polarised): 14 min on 16 vCPUs (AMD EPYC).", "PBEsol single point with band energies, 3 runs (28 atoms, 112 k-points, spin-polarised): from 26 s (bands at 42 k-points) to 55 s (bands at 106 k-points) on 16 vCPUs (AMD EPYC), summing to 1.9 min.", "Together these used 28 vCPU-hours."]}}